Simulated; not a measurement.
{"formula": "TlF", "space_group": "P4/nmm", "property": "Bader charges", "method": {"name": "r²SCAN+rVV10, with Bader's analysis of the density", "program": "our DFT code", "known_error": "In our tests on over 100 crystals, our DFT code's and VASP's mean charges of an element differed by 0.01 e in the median, and by about 0.3 e at most, in perchlorates, where our DFT code's match a calculation with all the electrons."}, "notes": ["A Bader charge is not an oxidation state: in a salt it's usually smaller, and in an alloy it also counts how the atoms share the space.", "Our own script averages the atoms' charges, and gives any maximum of the density on a bond between two like atoms of a non-metal or metalloid to those atoms.", "The values leave out spin–orbit coupling.", "The remaining notes are on the crystal's structure and ground state.", "Without spin–orbit coupling, the gap in r²SCAN+rVV10 of a halide of Tl or Pb is typically about 10% too narrow.", "With spin–orbit coupling a gap in r²SCAN+rVV10 is usually too narrow, so it needn't be nearer the real one than the gap without."], "values": {"mean_charges_e": {"Tl": 0.8, "F": -0.8}, "mean_basin_volumes_Å3": {"Tl": 26.9, "F": 13.8}}, "structure": {"origin_choice": 2, "cell": {"a": 3.643, "c": 6.131}, "sites": [["Tl", "2c", 0.25, 0.25, 0.2395], ["F", "2c", 0.25, 0.25, 0.6343]], "relaxed_in": "r²SCAN+rVV10", "starting_structure": "a calculated one from the Materials Project"}, "ground_state": {"method": "r²SCAN+rVV10", "program": "our DFT code", "energy_above_hull_meV_per_atom": 0, "magnetic_order": "none"}, "run_times": {"this_property": ["Our DFT code, r²SCAN+rVV10 single point with Bader charges (4 atoms, 486 k-points): 6 s on 4 vCPUs (AMD EPYC)."]}}